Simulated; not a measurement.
{"formula": "K2NpSbSe4", "space_group": "P2/m", "property": "orbital make-up of the electronic states", "method": {"name": "r²SCAN+rVV10, with Löwdin's projections of the states", "program": "our DFT code", "known_error": "In our tests on 61 crystals, our DFT code and VASP agreed within 0.05 eV on a centre and 1 point on a share nine times in ten, but another choice of orbitals often changes a share by 10 to 60% of itself, and typically moves a centre by 0.1 eV, or by 0.3 for an early metal's d and 0.7 for a metal's p."}, "notes": ["Our DFT code projects the states on free atoms' orbitals, made orthogonal by Löwdin's method, and our own script averages over energy, so counts and shares are approximate.", "A shell's centre is the mean energy of the middle 80% of its filled states, over all its element's atoms, and its marks are the means around their 10% and 90% points. Its count includes its share of the bonds, so a formally empty shell has one too.", "Energies are from the valence-band top, and states are counted down to −12 eV, or −17 for K 3p, Np 6d, Sb 5s, Sb 5p and Se 4p. A shell may have gaps between its marks, so its centre is a mean and needn't be a level. Weight in a distant band can pull a mark far out, and the centre too.", "In reality the 5f states of Np are much changed by spin–orbit coupling and by correlation, which are left out, so their figures are only a rough guide.", "The shares of the highest filled and the lowest empty state are means over any states that are degenerate with them. Those within 0.3 eV can differ, since a flatter band nearby can outweigh that state.", "The rest of the states lies in shells that aren't named, such as most elements' outer s, or in no orbital, as between the atoms. Most metals' empty p shells aren't projected on, so their neighbours' counts and shares take in part of that weight.", "The d shell of Np is wide enough to take in part of the neighbours' states, so its weight in the filled states can be too high.", "These states are calculated without spin–orbit coupling, which would split Sb 5p and Se 4p.", "The remaining notes are on the crystal's structure and ground state.", "A partly filled 5f shell has several states in r²SCAN, and a calculation can end in one that is up to 0.1 eV per atom above the lowest, with another gap and another ranking of the magnetic orders.", "The ground state's moments on neptunium are the spins alone, without the orbital moments that spin–orbit coupling brings. The real moments on neptunium, and their order, may be quite different, or they may vanish.", "r²SCAN puts the filled 5f levels of neptunium too high and the empty ones too low, so the real gap may be much wider than r²SCAN's.", "The ground state leaves out spin–orbit coupling, which may narrow its gap.", "r²SCAN+rVV10 can choose the wrong magnetic order, or give one to a crystal that really has none."], "caution": "The crystal's structure or ground state is in some doubt; see the notes after the results.", "structure": {"cell": {"a": 7.396, "b": 4.245, "c": 7.936, "beta": 107.95}, "sites": [["K", "1a", 0, 0, 0], ["K", "1e", 0.5, 0.5, 0], ["Np", "1f", 0, 0.5, 0.5], ["Sb", "1g", 0.5, 0, 0.5], ["Se", "2m", 0.2414, 0, 0.711], ["Se", "2n", 0.2668, 0.5, 0.2891]], "relaxed_in": "r²SCAN+rVV10", "starting_structure": "a calculated one from the Alexandria database"}, "values": {"filled_shells": {"K 3p": {"electrons_per_atom": 6.0, "centre_eV": -14.66, "lower_mark_eV": -14.9, "upper_mark_eV": -14.3}, "Np 6d": {"electrons_per_atom": 1.9, "centre_eV": null, "lower_mark_eV": null, "upper_mark_eV": -2.0}, "Np 5f": {"electrons_per_atom": 4.2, "centre_eV": -0.69, "lower_mark_eV": -2.0, "upper_mark_eV": -0.4}, "Sb 5s": {"electrons_per_atom": 2.0, "centre_eV": -8.94, "lower_mark_eV": -12.8, "upper_mark_eV": -1.6}, "Sb 5p": {"electrons_per_atom": 2.3, "centre_eV": null, "lower_mark_eV": null, "upper_mark_eV": -3.6}, "Se 4p": {"electrons_per_atom": 4.8, "centre_eV": -3.01, "lower_mark_eV": -4.7, "upper_mark_eV": -1.9}}, "shares_within_0.3_eV_of_the_valence_band_top_percent": {"Np 5f": 77, "Se 4p": 17, "Np 6d": 3, "the rest": 2}, "shares_within_0.3_eV_of_the_conduction_band_bottom_percent": {"Sb 5p": 56, "Se 4p": 19, "Np 5f": 2, "Np 6d": 2, "the rest": 22}, "shares_of_the_highest_filled_state_percent": {"Np 5f": 76, "Se 4p": 23, "the rest": 1}, "shares_of_the_lowest_empty_state_percent": {"Sb 5p": 58, "Se 4p": 9, "Np 6d": 4, "the rest": 29}, "other_spins_edge_below_the_valence_band_top_eV": 1.25, "other_spins_edge_above_the_conduction_band_bottom_eV": 0.02, "top_and_bottom_have_opposite_spins": false}, "ground_state": {"method": "r²SCAN+rVV10", "program": "our DFT code", "energy_above_hull_meV_per_atom": 13, "magnetic_order": "ferromagnetic", "kind_of_order_is_decided_in_this_method": false}, "notes_on_the_results": {"notes": ["Part of Np 6d lies far down, among the s bands, which pull its lower mark down to −13.2 eV, and can pull its centre too, which comes out at −4.59 eV, so neither is given as a value.", "Part of Sb 5p lies far down, among the s bands, which pull its lower mark down to −10.7 eV, and can pull its centre too, which comes out at −4.90 eV, so neither is given as a value.", "The highest energy at which K 3p holds most of the states is −14.44 eV, and the next band begins 0.10 eV above that.", "The remaining notes are on the crystal's structure and ground state.", "The magnetic order is undecided, since the states that were compared may fill their orbitals differently."]}, "run_times": {"this_property": ["Our DFT code, r²SCAN+rVV10 single point with density of states (8 atoms, 112 k-points, 832-point k-mesh for the density of states, spin-polarised): 2.7 min on 16 vCPUs (AMD EPYC)."]}}